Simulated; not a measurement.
{"formula": "AuInTe2", "space_group": "I-42m", "property": "band gap", "method": {"name": "HSE06, without phonons or spin–orbit coupling, but for the values that name the coupling", "program": "dft", "known_error": "In our tests on 150 semiconductors to which it gave 1 to 4 eV, HSE06 missed the measured gap by 0.3 eV on average, and was up to about 1 eV too narrow in ionic ones."}, "notes": ["HSE06's band edges were sought on its k-mesh, at points where the ground state's bands lie at or near their edges, and where its own levels pointed to a narrower gap. So a place that symmetry doesn't fix is usually taken from those bands, and is only rough.", "The change that spin–orbit coupling makes to the gap is from HSE06 made self-consistent with it.", "In our tests on 16 gaps under 4 eV, HSE06 with the coupling was 0.2 eV narrower than measured on average, and it can be 1 eV narrower in an ionic crystal.", "Coordinates of k are in the reciprocal axes of the conventional cell."], "values": {"band_gap_eV": 1.82, "gap_type": "indirect", "valence_top_at": "near k = (0.26, 0.26, 0)", "conduction_bottom_at": "Γ", "least_direct_gap_eV": 1.89, "least_direct_gap_at": "Γ", "band_gap_with_spin_orbit_eV": 1.72, "gap_type_with_spin_orbit": "direct, or nearly so", "least_direct_gap_with_spin_orbit_eV": 1.72}, "structure": {"cell": {"a": 6.231, "c": 13.747}, "sites": [["Au", "4e", 0, 0, 0.1033], ["In", "4d", 0, 0.5, 0.25], ["Te", "8i", 0.2084, 0.2084, 0.3784]], "relaxed_in": "r²SCAN+rVV10", "starting_structure": "a calculated one from the Open Quantum Materials Database"}, "ground_state": {"method": "r²SCAN+rVV10", "program": "dft", "energy_above_hull_meV_per_atom": 8, "band_gap_eV": 1.39, "band_gap_with_spin_orbit_eV": 1.33, "magnetic_order": "none"}, "run_times": {"this_property": ["HSE06 single point with band energies, 2 runs (8 atoms): 24 s (16 k-points, bands at 1 k-point) and 58 s (75 k-points, bands at 8 k-points) on 16 vCPUs (AMD EPYC).", "HSE06+SOC single point with band energies (8 atoms, 16 k-points, bands at 1 k-point): 2.3 min on 16 vCPUs (AMD EPYC).", "Together these used 59 vCPU-minutes."]}}